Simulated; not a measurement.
{"formula": "CaPt4Zn8", "space_group": "I4/mmm", "property": "Bader charges", "method": {"name": "r²SCAN, with Bader's analysis of the density", "program": "our DFT code", "known_error": "In our tests on over 100 crystals, our DFT code's and VASP's mean charges of an element differed by 0.01 e in the median, and by about 0.3 e at most, in perchlorates, where our DFT code's match a calculation with all the electrons."}, "notes": ["A Bader charge is not an oxidation state: in a salt it's usually smaller, and in an alloy it also counts how the atoms share the space.", "Our own script averages the atoms' charges, and gives any maximum of the density on a bond between two like atoms of a non-metal or metalloid to those atoms.", "Electrons between the atoms, as in an electride, count as an atom's unless the density has a maximum there.", "The values leave out spin–orbit coupling."], "structure": {"cell": {"a": 8.692, "c": 5.477}, "sites": [["Ca", "2a", 0, 0, 0], ["Pt", "8f", 0.25, 0.25, 0.25], ["Zn", "8i", 0.3436, 0, 0], ["Zn", "8j", 0.2769, 0.5, 0]], "relaxed_in": "r²SCAN", "starting_structure": "a calculated one from the Alexandria database"}, "values": {"mean_charges_e": {"Ca": 1.43, "Pt": -1.03, "Zn": 0.33}, "mean_basin_volumes_Å3": {"Ca": 13.3, "Pt": 21.0, "Zn": 13.7}}, "ground_state": {"method": "r²SCAN", "program": "our DFT code", "energy_above_hull_meV_per_atom": 37, "magnetic_order": "none"}, "run_times": {"this_property": ["Our DFT code, r²SCAN single point with Bader charges (13 atoms, 500 k-points): 44 s on 4 vCPUs (AMD EPYC)."]}}